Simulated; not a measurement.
{"material": "amorphous Lu₀.₆Zr₀.₄O₁.₇ on GaN", "family": "amorphous insulators on GaN and silicon carbide", "design": {"channel": "GaN", "host": "Lu", "guest": "Zr", "share": 0.4, "nitrogen": 0}, "what": "one periodic stack of amorphous Lu₀.₆Zr₀.₄O₁.₇ and GaN(0001), with two interfaces", "formula": "Ga120Lu24Zr16H18N120O77", "method": "Quenched from the melt with the learned potential PET-MAD, and partly relaxed in r²SCAN with the channel's inner planes held. The barriers use this stack's line-up, HSE06 edges for the channel, and dielectric-dependent PBE0 edges for the vibrating glass. The channel is two mirrored halves, whose backs are capped with hydrogen and face each other across a gap.", "check_against_measurements": {"summary": "Barriers for holes were compared with 18 photoemission values from three groups, mostly of simple oxides on GaN. A change of insulator within one group's values was 0.63 eV off, against 1.03 eV for predicting no change, but among the metal oxides alone it was hardly better than predicting no change. Barriers for electrons failed the same check (1.6 eV off, no better than no change), and oxynitrides, the interface's own dipole and the other properties are unchecked.", "properties": {"barrier for holes": {"bar": "missed, with an error in a change of 0.63 eV, where 0.5 was allowed and predicting no change gives 1.03", "least_change_taken_as_resolved": "0.65 eV"}}, "failed": {"barrier for electrons": "an error in a change of 1.63 eV, against a bar of 0.50 and 1.60 for predicting no change"}}, "known_limit": "Against 12 measured cases on GaN and SiC, ten of this method's conduction edges were within about 0.8 eV, as often high as low. MgO's was about 3 eV too low, and that of an oxide of Al and Ti 1.5 eV too high. So a change in the barrier for electrons between insulators was no better than predicting none.", "caveats": ["By our own rule, a cell is partly crystallised if its cations' strongest Bragg peak is over half a perfect crystal's. Glassy ones have 0.15 to 0.4 of it, and some lie between.", "The hybrid's gaps of these glasses can miss those of real films by about 2 eV either way. Silica's is 9.9 eV against a measured 8.9 (Afanas'ev and Stesmans, 2000), and MgO's barriers on GaN are 2.3 eV for holes and 0.1 for electrons, against a measured 1.2 and 2.8 (Supardan and colleagues, 2019)."], "quench_ps": 13.8, "partly_crystallised": false, "strongest_bragg_peak_of_the_cations": 0.229, "barriers_ev": {"electrons": 1.323, "holes": 1.279}, "r2scan_gap_at_one_k_point_ev": 2.25, "largest_force_left_ev_angstrom": 0.097, "structure_from_learned_potential": {"lattice_angstrom": [[9.567, 5.524, 0.0], [-9.567, 5.524, 0.0], [0.0, 0.0, 45.032]], "sites_fractional": [["Ga", 0.0071, 0.51, 0.6231], ["Ga", 0.1661, 0.8423, 0.6227], ["Ga", 0.9984, 0.0081, 0.6234], ["Ga", 0.1655, 0.3375, 0.6235], ["Ga", 0.335, 0.6731, 0.6229], ["Ga", 0.3276, 0.1683, 0.6214], ["Ga", 0.5012, 0.5066, 0.6237], ["Ga", 0.6686, 0.8375, 0.62], ["Ga", 0.4989, 0.0036, 0.6227], ["Ga", 0.6684, 0.3382, 0.6228], ["Ga", 0.8364, 0.6711, 0.6217], ["Ga", 0.8307, 0.1694, 0.623], ["N", 0.1701, 0.6763, 0.6085], ["N", 0.3335, 0.0039, 0.6081], ["N", 0.1645, 0.1725, 0.6081], ["N", 0.3335, 0.5044, 0.6095], ["N", 0.5002, 0.8378, 0.6084], ["N", 0.4994, 0.338, 0.6099], ["N", 0.6677, 0.6683, 0.608], ["N", 0.8343, 0.0062, 0.6078], ["N", 0.6657, 0.1707, 0.6087], ["N", 0.8363, 0.5033, 0.6089], ["N", 0.9998, 0.841, 0.6089], ["N", 0.9988, 0.3385, 0.6096], ["Ga", 0.1672, 0.668, 0.5653], ["Ga", 0.3335, 0.0001, 0.5651], ["Ga", 0.166, 0.1674, 0.5651], ["Ga", 0.3333, 0.5003, 0.5658], ["Ga", 0.4995, 0.8338, 0.5651], ["Ga", 0.5001, 0.3342, 0.5658], ["Ga", 0.6666, 0.6662, 0.565], ["Ga", 0.8342, 0.0013, 0.5649], ["Ga", 0.6667, 0.167, 0.5654], ["Ga", 0.8339, 0.5001, 0.5654], ["Ga", 0.0002, 0.8347, 0.5654], ["Ga", 0.9998, 0.3339, 0.5658], ["N", 0.0, 0.5, 0.5512], ["N", 0.1667, 0.8333, 0.5512], ["N", 0.0, 0.0, 0.5512], ["N", 0.1667, 0.3333, 0.5512], ["N", 0.3333, 0.6667, 0.5512], ["N", 0.3333, 0.1667, 0.5512], ["N", 0.5, 0.5, 0.5512], ["N", 0.6667, 0.8333, 0.5512], ["N", 0.5, 0.0, 0.5512], ["N", 0.6667, 0.3333, 0.5512], ["N", 0.8333, 0.6667, 0.5512], ["N", 0.8333, 0.1667, 0.5512], ["Ga", 0.0, 0.5, 0.5077], ["Ga", 0.1667, 0.8333, 0.5077], ["Ga", 0.0, 0.0, 0.5077], ["Ga", 0.1667, 0.3333, 0.5077], ["Ga", 0.3333, 0.6667, 0.5077], ["Ga", 0.3333, 0.1667, 0.5077], ["Ga", 0.5, 0.5, 0.5077], ["Ga", 0.6667, 0.8333, 0.5077], ["Ga", 0.5, 0.0, 0.5077], ["Ga", 0.6667, 0.3333, 0.5077], ["Ga", 0.8333, 0.6667, 0.5077], ["Ga", 0.8333, 0.1667, 0.5077], ["N", 0.1667, 0.6667, 0.4935], ["N", 0.3333, 1.0, 0.4935], ["N", 0.1667, 0.1667, 0.4935], ["N", 0.3333, 0.5, 0.4935], ["N", 0.5, 0.8333, 0.4935], ["N", 0.5, 0.3333, 0.4935], ["N", 0.6667, 0.6667, 0.4935], ["N", 0.8333, 1.0, 0.4935], ["N", 0.6667, 0.1667, 0.4935], ["N", 0.8333, 0.5, 0.4935], ["N", 0.0, 0.8333, 0.4935], ["N", 1.0, 0.3333, 0.4935], ["Ga", 0.1667, 0.6667, 0.45], ["Ga", 0.3333, 1.0, 0.45], ["Ga", 0.1667, 0.1667, 0.45], ["Ga", 0.3333, 0.5, 0.45], ["Ga", 0.5, 0.8333, 0.45], ["Ga", 0.5, 0.3333, 0.45], ["Ga", 0.6667, 0.6667, 0.45], ["Ga", 0.8333, 1.0, 0.45], ["Ga", 0.6667, 0.1667, 0.45], ["Ga", 0.8333, 0.5, 0.45], ["Ga", 0.0, 0.8333, 0.45], ["Ga", 1.0, 0.3333, 0.45], ["N", 0.0, 0.5, 0.4358], ["N", 0.1667, 0.8333, 0.4358], ["N", 0.0, 0.0, 0.4358], ["N", 0.1667, 0.3333, 0.4358], ["N", 0.3333, 0.6667, 0.4358], ["N", 0.3333, 0.1667, 0.4358], ["N", 0.5, 0.5, 0.4358], ["N", 0.6667, 0.8333, 0.4358], ["N", 0.5, 0.0, 0.4358], ["N", 0.6667, 0.3333, 0.4358], ["N", 0.8333, 0.6667, 0.4358], ["N", 0.8333, 0.1667, 0.4358], ["Ga", 0.0, 0.5, 0.3924], ["Ga", 0.1667, 0.8333, 0.3924], ["Ga", 0.0, 0.0, 0.3924], ["Ga", 0.1667, 0.3333, 0.3924], ["Ga", 0.3333, 0.6667, 0.3924], ["Ga", 0.3333, 0.1667, 0.3924], ["Ga", 0.5, 0.5, 0.3924], ["Ga", 0.6667, 0.8333, 0.3924], ["Ga", 0.5, 0.0, 0.3924], ["Ga", 0.6667, 0.3333, 0.3924], ["Ga", 0.8333, 0.6667, 0.3924], ["Ga", 0.8333, 0.1667, 0.3924], ["N", 0.1667, 0.6667, 0.3782], ["N", 0.3333, 1.0, 0.3782], ["N", 0.1667, 0.1667, 0.3782], ["N", 0.3333, 0.5, 0.3782], ["N", 0.5, 0.8333, 0.3782], ["N", 0.5, 0.3333, 0.3782], ["N", 0.6667, 0.6667, 0.3782], ["N", 0.8333, 1.0, 0.3782], ["N", 0.6667, 0.1667, 0.3782], ["N", 0.8333, 0.5, 0.3782], ["N", 0.0, 0.8333, 0.3782], ["N", 1.0, 0.3333, 0.3782], ["H", 0.3333, 1.0, 0.3555], ["H", 0.1667, 0.1667, 0.3555], ["H", 0.3333, 0.5, 0.3555], ["H", 0.5, 0.8333, 0.3555], ["H", 0.6667, 0.6667, 0.3555], ["H", 0.6667, 0.1667, 0.3555], ["H", 0.8333, 0.5, 0.3555], ["H", 0.0, 0.8333, 0.3555], ["H", 1.0, 0.3333, 0.3555], ["Ga", 0.0064, 0.5061, 0.0017], ["Ga", 0.1654, 0.8351, 0.0026], ["Ga", 0.9983, 0.0013, 0.0001], ["Ga", 0.1669, 0.338, 0.0004], ["Ga", 0.3361, 0.6765, 0.9992], ["Ga", 0.3211, 0.1621, 0.0018], ["Ga", 0.4986, 0.4922, 0.9971], ["Ga", 0.6603, 0.827, 0.9992], ["Ga", 0.4983, 0.0093, 0.9982], ["Ga", 0.6736, 0.3378, 0.0017], ["Ga", 0.8308, 0.6656, 0.0007], ["Ga", 0.8347, 0.1734, 0.9987], ["N", 0.1697, 0.6711, 0.0156], ["N", 0.331, 0.0018, 0.0155], ["N", 0.1589, 0.1682, 0.0153], ["N", 0.3376, 0.5055, 0.0125], ["N", 0.5023, 0.8422, 0.0133], ["N", 0.498, 0.328, 0.0137], ["N", 0.6616, 0.6614, 0.0138], ["N", 0.8296, 0.0003, 0.012], ["N", 0.6681, 0.1683, 0.0142], ["N", 0.8376, 0.5043, 0.0152], ["N", 0.9961, 0.8351, 0.0146], ["N", 0.0002, 0.3352, 0.0147], ["Ga", 0.1675, 0.6671, 0.0583], ["Ga", 0.334, 0.0004, 0.0582], ["Ga", 0.1654, 0.1668, 0.0583], ["Ga", 0.3348, 0.5013, 0.0567], ["Ga", 0.5004, 0.8349, 0.0569], ["Ga", 0.4999, 0.3331, 0.0574], ["Ga", 0.6655, 0.6656, 0.0572], ["Ga", 0.8326, 0.0002, 0.0567], ["Ga", 0.6667, 0.1661, 0.0575], ["Ga", 0.8342, 0.5007, 0.0582], ["Ga", 0.9993, 0.8337, 0.0579], ["Ga", 0.9998, 0.333, 0.0578], ["N", 0.0, 0.5, 0.0719], ["N", 0.1667, 0.8333, 0.0719], ["N", 0.0, 0.0, 0.0719], ["N", 0.1667, 0.3333, 0.0719], ["N", 0.3333, 0.6667, 0.0719], ["N", 0.3333, 0.1667, 0.0719], ["N", 0.5, 0.5, 0.0719], ["N", 0.6667, 0.8333, 0.0719], ["N", 0.5, 0.0, 0.0719], ["N", 0.6667, 0.3333, 0.0719], ["N", 0.8333, 0.6667, 0.0719], ["N", 0.8333, 0.1667, 0.0719], ["Ga", 0.0, 0.5, 0.1153], ["Ga", 0.1667, 0.8333, 0.1153], ["Ga", 0.0, 0.0, 0.1153], ["Ga", 0.1667, 0.3333, 0.1153], ["Ga", 0.3333, 0.6667, 0.1153], ["Ga", 0.3333, 0.1667, 0.1153], ["Ga", 0.5, 0.5, 0.1153], ["Ga", 0.6667, 0.8333, 0.1153], ["Ga", 0.5, 0.0, 0.1153], ["Ga", 0.6667, 0.3333, 0.1153], ["Ga", 0.8333, 0.6667, 0.1153], ["Ga", 0.8333, 0.1667, 0.1153], ["N", 0.1667, 0.6667, 0.1296], ["N", 0.3333, 1.0, 0.1296], ["N", 0.1667, 0.1667, 0.1296], ["N", 0.3333, 0.5, 0.1296], ["N", 0.5, 0.8333, 0.1296], ["N", 0.5, 0.3333, 0.1296], ["N", 0.6667, 0.6667, 0.1296], ["N", 0.8333, 1.0, 0.1296], ["N", 0.6667, 0.1667, 0.1296], ["N", 0.8333, 0.5, 0.1296], ["N", 0.0, 0.8333, 0.1296], ["N", 1.0, 0.3333, 0.1296], ["Ga", 0.1667, 0.6667, 0.173], ["Ga", 0.3333, 1.0, 0.173], ["Ga", 0.1667, 0.1667, 0.173], ["Ga", 0.3333, 0.5, 0.173], ["Ga", 0.5, 0.8333, 0.173], ["Ga", 0.5, 0.3333, 0.173], ["Ga", 0.6667, 0.6667, 0.173], ["Ga", 0.8333, 1.0, 0.173], ["Ga", 0.6667, 0.1667, 0.173], ["Ga", 0.8333, 0.5, 0.173], ["Ga", 0.0, 0.8333, 0.173], ["Ga", 1.0, 0.3333, 0.173], ["N", 0.0, 0.5, 0.1872], ["N", 0.1667, 0.8333, 0.1872], ["N", 0.0, 0.0, 0.1872], ["N", 0.1667, 0.3333, 0.1872], ["N", 0.3333, 0.6667, 0.1872], ["N", 0.3333, 0.1667, 0.1872], ["N", 0.5, 0.5, 0.1872], ["N", 0.6667, 0.8333, 0.1872], ["N", 0.5, 0.0, 0.1872], ["N", 0.6667, 0.3333, 0.1872], ["N", 0.8333, 0.6667, 0.1872], ["N", 0.8333, 0.1667, 0.1872], ["Ga", 0.0, 0.5, 0.2307], ["Ga", 0.1667, 0.8333, 0.2307], ["Ga", 0.0, 0.0, 0.2307], ["Ga", 0.1667, 0.3333, 0.2307], ["Ga", 0.3333, 0.6667, 0.2307], ["Ga", 0.3333, 0.1667, 0.2307], ["Ga", 0.5, 0.5, 0.2307], ["Ga", 0.6667, 0.8333, 0.2307], ["Ga", 0.5, 0.0, 0.2307], ["Ga", 0.6667, 0.3333, 0.2307], ["Ga", 0.8333, 0.6667, 0.2307], ["Ga", 0.8333, 0.1667, 0.2307], ["N", 0.1667, 0.6667, 0.2449], ["N", 0.3333, 1.0, 0.2449], ["N", 0.1667, 0.1667, 0.2449], ["N", 0.3333, 0.5, 0.2449], ["N", 0.5, 0.8333, 0.2449], ["N", 0.5, 0.3333, 0.2449], ["N", 0.6667, 0.6667, 0.2449], ["N", 0.8333, 1.0, 0.2449], ["N", 0.6667, 0.1667, 0.2449], ["N", 0.8333, 0.5, 0.2449], ["N", 0.0, 0.8333, 0.2449], ["N", 1.0, 0.3333, 0.2449], ["H", 0.3333, 1.0, 0.2676], ["H", 0.1667, 0.1667, 0.2676], ["H", 0.3333, 0.5, 0.2676], ["H", 0.5, 0.8333, 0.2676], ["H", 0.6667, 0.6667, 0.2676], ["H", 0.6667, 0.1667, 0.2676], ["H", 0.8333, 0.5, 0.2676], ["H", 0.0, 0.8333, 0.2676], ["H", 1.0, 0.3333, 0.2676], ["O", 0.8549, 0.5315, 0.9055], ["O", 0.5426, 0.9082, 0.8423], ["O", 0.5019, 0.0121, 0.664], ["Zr", 0.2871, 0.5445, 0.8139], ["Lu", 0.4615, 0.7439, 0.8784], ["Zr", 0.9933, 0.8167, 0.936], ["O", 0.7408, 0.0815, 0.7869], ["O", 0.5444, 0.0976, 0.7237], ["Lu", 0.5252, 0.2396, 0.8085], ["O", 0.2304, 0.8815, 0.7235], ["O", 0.4198, 0.7417, 0.7949], ["O", 0.5899, 0.1929, 0.8497], ["Lu", 0.236, 0.2755, 0.7484], ["Lu", 0.2043, 0.1242, 0.8152], ["O", 0.2785, 0.9965, 0.8343], ["O", 0.2768, 0.7007, 0.8988], ["O", 0.7232, 0.5593, 0.7162], ["Zr", 0.3684, 0.0485, 0.7492], ["O", 0.6373, 0.5395, 0.8767], ["O", 0.1226, 0.8293, 0.9035], ["O", 0.5445, 0.2977, 0.8986], ["O", 0.2036, 0.3535, 0.8997], ["O", 0.7005, 0.3476, 0.9605], ["O", 0.7211, 0.7969, 0.8355], ["Lu", 0.0054, 0.3019, 0.876], ["O", 0.3269, 0.6769, 0.6642], ["O", 0.8375, 0.1204, 0.8472], ["Lu", 0.2365, 0.529, 0.9305], ["Lu", 0.8455, 0.4907, 0.6897], ["Lu", 0.6474, 0.9721, 0.6893], ["O", 0.5091, 0.5382, 0.6654], ["O", 0.0094, 0.0365, 0.6642], ["O", 0.7682, 0.8532, 0.7808], ["Zr", 0.8699, 0.3849, 0.9354], ["O", 0.9962, 0.9995, 0.9561], ["O", 0.4771, 0.0442, 0.9586], ["Lu", 0.65, 0.638, 0.9304], ["Zr", 0.1397, 0.0103, 0.6915], ["Lu", 0.4881, 0.1785, 0.6846], ["O", 0.0493, 0.1418, 0.78], ["O", 0.2059, 0.6457, 0.836], ["O", 0.8418, 0.1876, 0.957], ["Lu", 0.4906, 0.2461, 0.9435], ["Zr", 0.9477, 0.2065, 0.8062], ["Lu", 0.3792, 0.1022, 0.8734], ["O", 0.1281, 0.9125, 0.7813], ["O", 0.843, 0.8217, 0.9098], ["O", 0.9694, 0.1133, 0.9033], ["O", 0.1557, 0.8434, 0.9621], ["O", 0.0451, 0.4623, 0.9059], ["O", 0.6755, 0.8095, 0.7167], ["O", 0.0083, 0.0129, 0.8353], ["O", 0.064, 0.1177, 0.7182], ["Zr", 0.6886, 0.6839, 0.686], ["Zr", 0.1923, 0.7153, 0.6889], ["O", 0.6722, 0.9202, 0.8951], ["O", 0.2862, 0.1744, 0.9043], ["Lu", 0.7431, 0.2142, 0.7503], ["O", 0.1459, 0.3707, 0.7203], ["O", 0.7001, 0.4436, 0.8251], ["O", 0.8525, 0.648, 0.7756], ["O", 0.1609, 0.8568, 0.6645], ["Zr", 0.6041, 0.4924, 0.7542], ["Zr", 0.0285, 0.7567, 0.75], ["O", 0.4175, 0.5628, 0.8479], ["Lu", 0.7999, 0.9945, 0.9364], ["Zr", 0.6508, 0.0744, 0.8729], ["Zr", 0.7232, 0.4074, 0.8727], ["Lu", 0.3274, 0.5074, 0.6929], ["O", 0.1582, 0.3461, 0.6646], ["O", 0.7815, 0.2481, 0.8972], ["O", 0.9038, 0.3544, 0.718], ["O", 0.3175, 0.1533, 0.7179], ["Zr", 0.0936, 0.4928, 0.7459], ["Zr", 0.9881, 0.2228, 0.6934], ["O", 0.8073, 0.0906, 0.7217], ["O", 0.4351, 0.4464, 0.7286], ["O", 0.0307, 0.5495, 0.6639], ["O", 0.4611, 0.9874, 0.8946], ["Lu", 0.9185, 0.5276, 0.8099], ["O", 0.927, 0.3552, 0.781], ["O", 0.6608, 0.8063, 0.9583], ["O", 0.3885, 0.2793, 0.8409], ["O", 0.4554, 0.5935, 0.9092], ["O", 0.9155, 0.4345, 0.8521], ["O", 0.4502, 0.0185, 0.7861], ["O", 0.6317, 0.3284, 0.7644], ["O", 0.9681, 0.852, 0.7194], ["Lu", 0.8642, 0.9523, 0.7412], ["O", 0.307, 0.1444, 0.6619], ["O", 0.1159, 0.341, 0.8316], ["O", 0.0288, 0.5072, 0.9613], ["O", 0.1734, 0.3436, 0.9591], ["O", 0.6687, 0.3388, 0.6644], ["Lu", 0.6093, 0.5759, 0.8317], ["O", 0.8349, 0.667, 0.9593], ["Zr", 0.1523, 0.1904, 0.9317], ["Lu", 0.2694, 0.8319, 0.8084], ["Lu", 0.8611, 0.9423, 0.8709], ["O", 0.2126, 0.4433, 0.7748], ["O", 0.1121, 0.65, 0.7769], ["Lu", 0.9163, 0.8286, 0.8093], ["O", 0.8326, 0.662, 0.6628], ["O", 0.024, 0.6188, 0.7194], ["O", 0.5146, 0.4583, 0.9569], ["O", 0.2657, 0.634, 0.7203], ["O", 0.3361, 0.7085, 0.9591], ["O", 0.9794, 0.7093, 0.836], ["O", 0.8208, 0.1533, 0.6642], ["Lu", 0.4041, 0.3992, 0.8835], ["Lu", 0.0692, 0.64, 0.8775], ["O", 0.6791, 0.8382, 0.6604], ["Zr", 0.6221, 0.8823, 0.804], ["Lu", 0.3208, 0.864, 0.9331], ["O", 0.2867, 0.1637, 0.9616], ["O", 0.3463, 0.1969, 0.7771], ["O", 0.5179, 0.5252, 0.7894]]}, "structure_after_r2scan": {"lattice_angstrom": [[9.567, 5.524, 0.0], [-9.567, 5.524, 0.0], [0.0, 0.0, 45.032]], "sites_fractional": [["Ga", 0.0054, 0.5054, 0.6232], ["Ga", 0.1658, 0.8378, 0.6222], ["Ga", 0.9989, 0.0044, 0.6232], ["Ga", 0.1677, 0.3355, 0.6224], ["Ga", 0.3353, 0.6696, 0.6231], ["Ga", 0.3273, 0.1639, 0.6224], ["Ga", 0.5021, 0.5052, 0.6251], ["Ga", 0.6694, 0.8347, 0.6208], ["Ga", 0.4989, 0.9997, 0.6227], ["Ga", 0.6663, 0.3338, 0.6232], ["Ga", 0.8352, 0.6676, 0.6226], ["Ga", 0.8307, 0.1665, 0.6226], ["N", 0.1696, 0.672, 0.6086], ["N", 0.3336, 0.0008, 0.6081], ["N", 0.1653, 0.1687, 0.6081], ["N", 0.3356, 0.5027, 0.6094], ["N", 0.501, 0.8345, 0.6086], ["N", 0.4979, 0.3353, 0.6105], ["N", 0.6675, 0.6656, 0.6084], ["N", 0.8347, 0.003, 0.6078], ["N", 0.6654, 0.1677, 0.6086], ["N", 0.8348, 0.4998, 0.6092], ["N", 0.9989, 0.8372, 0.609], ["N", 0.9996, 0.3355, 0.6093], ["Ga", 0.1672, 0.6675, 0.5654], ["Ga", 0.3336, 1.0, 0.5652], ["Ga", 0.1663, 0.1668, 0.5652], ["Ga", 0.3341, 0.5005, 0.5658], ["Ga", 0.4998, 0.8335, 0.5654], ["Ga", 0.4997, 0.3341, 0.5662], ["Ga", 0.6665, 0.6659, 0.5654], ["Ga", 0.8341, 0.0007, 0.565], ["Ga", 0.6665, 0.1668, 0.5654], ["Ga", 0.8336, 0.4998, 0.5657], ["Ga", 0.9997, 0.8341, 0.5655], ["Ga", 0.9998, 0.3336, 0.5657], ["N", 0.0, 0.5, 0.5512], ["N", 0.1667, 0.8333, 0.5512], ["N", 0.0, 0.0, 0.5512], ["N", 0.1667, 0.3333, 0.5512], ["N", 0.3333, 0.6667, 0.5512], ["N", 0.3333, 0.1667, 0.5512], ["N", 0.5, 0.5, 0.5512], ["N", 0.6667, 0.8333, 0.5512], ["N", 0.5, 0.0, 0.5512], ["N", 0.6667, 0.3333, 0.5512], ["N", 0.8333, 0.6667, 0.5512], ["N", 0.8333, 0.1667, 0.5512], ["Ga", 0.0, 0.5, 0.5077], ["Ga", 0.1667, 0.8333, 0.5077], ["Ga", 0.0, 0.0, 0.5077], ["Ga", 0.1667, 0.3333, 0.5077], ["Ga", 0.3333, 0.6667, 0.5077], ["Ga", 0.3333, 0.1667, 0.5077], ["Ga", 0.5, 0.5, 0.5077], ["Ga", 0.6667, 0.8333, 0.5077], ["Ga", 0.5, 0.0, 0.5077], ["Ga", 0.6667, 0.3333, 0.5077], ["Ga", 0.8333, 0.6667, 0.5077], ["Ga", 0.8333, 0.1667, 0.5077], ["N", 0.1667, 0.6667, 0.4935], ["N", 0.3333, 1.0, 0.4935], ["N", 0.1667, 0.1667, 0.4935], ["N", 0.3333, 0.5, 0.4935], ["N", 0.5, 0.8333, 0.4935], ["N", 0.5, 0.3333, 0.4935], ["N", 0.6667, 0.6667, 0.4935], ["N", 0.8333, 1.0, 0.4935], ["N", 0.6667, 0.1667, 0.4935], ["N", 0.8333, 0.5, 0.4935], ["N", 0.0, 0.8333, 0.4935], ["N", 1.0, 0.3333, 0.4935], ["Ga", 0.1667, 0.6667, 0.45], ["Ga", 0.3333, 1.0, 0.45], ["Ga", 0.1667, 0.1667, 0.45], ["Ga", 0.3333, 0.5, 0.45], ["Ga", 0.5, 0.8333, 0.45], ["Ga", 0.5, 0.3333, 0.45], ["Ga", 0.6667, 0.6667, 0.45], ["Ga", 0.8333, 1.0, 0.45], ["Ga", 0.6667, 0.1667, 0.45], ["Ga", 0.8333, 0.5, 0.45], ["Ga", 0.0, 0.8333, 0.45], ["Ga", 1.0, 0.3333, 0.45], ["N", 0.0, 0.5, 0.4358], ["N", 0.1667, 0.8333, 0.4358], ["N", 0.0, 0.0, 0.4358], ["N", 0.1667, 0.3333, 0.4358], ["N", 0.3333, 0.6667, 0.4358], ["N", 0.3333, 0.1667, 0.4358], ["N", 0.5, 0.5, 0.4358], ["N", 0.6667, 0.8333, 0.4358], ["N", 0.5, 0.0, 0.4358], ["N", 0.6667, 0.3333, 0.4358], ["N", 0.8333, 0.6667, 0.4358], ["N", 0.8333, 0.1667, 0.4358], ["Ga", 0.0, 0.5, 0.3924], ["Ga", 0.1667, 0.8333, 0.3924], ["Ga", 0.0, 0.0, 0.3924], ["Ga", 0.1667, 0.3333, 0.3924], ["Ga", 0.3333, 0.6667, 0.3924], ["Ga", 0.3333, 0.1667, 0.3924], ["Ga", 0.5, 0.5, 0.3924], ["Ga", 0.6667, 0.8333, 0.3924], ["Ga", 0.5, 0.0, 0.3924], ["Ga", 0.6667, 0.3333, 0.3924], ["Ga", 0.8333, 0.6667, 0.3924], ["Ga", 0.8333, 0.1667, 0.3924], ["N", 0.1667, 0.6667, 0.3782], ["N", 0.3333, 1.0, 0.3782], ["N", 0.1667, 0.1667, 0.3782], ["N", 0.3333, 0.5, 0.3782], ["N", 0.5, 0.8333, 0.3782], ["N", 0.5, 0.3333, 0.3782], ["N", 0.6667, 0.6667, 0.3782], ["N", 0.8333, 1.0, 0.3782], ["N", 0.6667, 0.1667, 0.3782], ["N", 0.8333, 0.5, 0.3782], ["N", 0.0, 0.8333, 0.3782], ["N", 1.0, 0.3333, 0.3782], ["H", 0.3333, 1.0, 0.3555], ["H", 0.1667, 0.1667, 0.3555], ["H", 0.3333, 0.5, 0.3555], ["H", 0.5, 0.8333, 0.3555], ["H", 0.6667, 0.6667, 0.3555], ["H", 0.6667, 0.1667, 0.3555], ["H", 0.8333, 0.5, 0.3555], ["H", 0.0, 0.8333, 0.3555], ["H", 1.0, 0.3333, 0.3555], ["Ga", 0.0059, 0.5023, 0.0012], ["Ga", 0.1671, 0.8327, 0.0025], ["Ga", 0.9994, 0.9975, 0.9999], ["Ga", 0.1662, 0.3331, 0.0004], ["Ga", 0.3358, 0.6713, 0.9993], ["Ga", 0.3233, 0.1606, 0.0027], ["Ga", 0.5002, 0.4888, 0.9971], ["Ga", 0.6618, 0.8242, 0.9993], ["Ga", 0.4985, 0.0049, 0.9981], ["Ga", 0.6754, 0.3348, 0.0011], ["Ga", 0.8318, 0.6622, 0.0005], ["Ga", 0.835, 0.1686, 0.999], ["N", 0.1698, 0.6676, 0.0154], ["N", 0.3324, 0.9991, 0.0155], ["N", 0.1592, 0.1646, 0.0155], ["N", 0.3377, 0.501, 0.0124], ["N", 0.5026, 0.8383, 0.0132], ["N", 0.5006, 0.3261, 0.014], ["N", 0.6628, 0.6586, 0.0137], ["N", 0.8311, 0.9968, 0.0124], ["N", 0.6683, 0.1647, 0.0141], ["N", 0.838, 0.5011, 0.0151], ["N", 0.9974, 0.8319, 0.0145], ["N", 0.0004, 0.332, 0.0147], ["Ga", 0.1673, 0.6666, 0.0581], ["Ga", 0.3341, 1.0, 0.0581], ["Ga", 0.1651, 0.1664, 0.0583], ["Ga", 0.3347, 0.5006, 0.0566], ["Ga", 0.5004, 0.8346, 0.0568], ["Ga", 0.5005, 0.3331, 0.0574], ["Ga", 0.6656, 0.6651, 0.0571], ["Ga", 0.8329, 0.9998, 0.0567], ["Ga", 0.6665, 0.1657, 0.0573], ["Ga", 0.8341, 0.5004, 0.058], ["Ga", 0.9994, 0.8333, 0.0578], ["Ga", 0.9998, 0.3328, 0.0577], ["N", 0.0, 0.5, 0.0719], ["N", 0.1667, 0.8333, 0.0719], ["N", 0.0, 0.0, 0.0719], ["N", 0.1667, 0.3333, 0.0719], ["N", 0.3333, 0.6667, 0.0719], ["N", 0.3333, 0.1667, 0.0719], ["N", 0.5, 0.5, 0.0719], ["N", 0.6667, 0.8333, 0.0719], ["N", 0.5, 0.0, 0.0719], ["N", 0.6667, 0.3333, 0.0719], ["N", 0.8333, 0.6667, 0.0719], ["N", 0.8333, 0.1667, 0.0719], ["Ga", 0.0, 0.5, 0.1153], ["Ga", 0.1667, 0.8333, 0.1153], ["Ga", 0.0, 0.0, 0.1153], ["Ga", 0.1667, 0.3333, 0.1153], ["Ga", 0.3333, 0.6667, 0.1153], ["Ga", 0.3333, 0.1667, 0.1153], ["Ga", 0.5, 0.5, 0.1153], ["Ga", 0.6667, 0.8333, 0.1153], ["Ga", 0.5, 0.0, 0.1153], ["Ga", 0.6667, 0.3333, 0.1153], ["Ga", 0.8333, 0.6667, 0.1153], ["Ga", 0.8333, 0.1667, 0.1153], ["N", 0.1667, 0.6667, 0.1296], ["N", 0.3333, 1.0, 0.1296], ["N", 0.1667, 0.1667, 0.1296], ["N", 0.3333, 0.5, 0.1296], ["N", 0.5, 0.8333, 0.1296], ["N", 0.5, 0.3333, 0.1296], ["N", 0.6667, 0.6667, 0.1296], ["N", 0.8333, 1.0, 0.1296], ["N", 0.6667, 0.1667, 0.1296], ["N", 0.8333, 0.5, 0.1296], ["N", 0.0, 0.8333, 0.1296], ["N", 1.0, 0.3333, 0.1296], ["Ga", 0.1667, 0.6667, 0.173], ["Ga", 0.3333, 1.0, 0.173], ["Ga", 0.1667, 0.1667, 0.173], ["Ga", 0.3333, 0.5, 0.173], ["Ga", 0.5, 0.8333, 0.173], ["Ga", 0.5, 0.3333, 0.173], ["Ga", 0.6667, 0.6667, 0.173], ["Ga", 0.8333, 1.0, 0.173], ["Ga", 0.6667, 0.1667, 0.173], ["Ga", 0.8333, 0.5, 0.173], ["Ga", 0.0, 0.8333, 0.173], ["Ga", 1.0, 0.3333, 0.173], ["N", 0.0, 0.5, 0.1872], ["N", 0.1667, 0.8333, 0.1872], ["N", 0.0, 0.0, 0.1872], ["N", 0.1667, 0.3333, 0.1872], ["N", 0.3333, 0.6667, 0.1872], ["N", 0.3333, 0.1667, 0.1872], ["N", 0.5, 0.5, 0.1872], ["N", 0.6667, 0.8333, 0.1872], ["N", 0.5, 0.0, 0.1872], ["N", 0.6667, 0.3333, 0.1872], ["N", 0.8333, 0.6667, 0.1872], ["N", 0.8333, 0.1667, 0.1872], ["Ga", 0.0, 0.5, 0.2307], ["Ga", 0.1667, 0.8333, 0.2307], ["Ga", 0.0, 0.0, 0.2307], ["Ga", 0.1667, 0.3333, 0.2307], ["Ga", 0.3333, 0.6667, 0.2307], ["Ga", 0.3333, 0.1667, 0.2307], ["Ga", 0.5, 0.5, 0.2307], ["Ga", 0.6667, 0.8333, 0.2307], ["Ga", 0.5, 0.0, 0.2307], ["Ga", 0.6667, 0.3333, 0.2307], ["Ga", 0.8333, 0.6667, 0.2307], ["Ga", 0.8333, 0.1667, 0.2307], ["N", 0.1667, 0.6667, 0.2449], ["N", 0.3333, 1.0, 0.2449], ["N", 0.1667, 0.1667, 0.2449], ["N", 0.3333, 0.5, 0.2449], ["N", 0.5, 0.8333, 0.2449], ["N", 0.5, 0.3333, 0.2449], ["N", 0.6667, 0.6667, 0.2449], ["N", 0.8333, 1.0, 0.2449], ["N", 0.6667, 0.1667, 0.2449], ["N", 0.8333, 0.5, 0.2449], ["N", 0.0, 0.8333, 0.2449], ["N", 1.0, 0.3333, 0.2449], ["H", 0.3333, 1.0, 0.2676], ["H", 0.1667, 0.1667, 0.2676], ["H", 0.3333, 0.5, 0.2676], ["H", 0.5, 0.8333, 0.2676], ["H", 0.6667, 0.6667, 0.2676], ["H", 0.6667, 0.1667, 0.2676], ["H", 0.8333, 0.5, 0.2676], ["H", 0.0, 0.8333, 0.2676], ["H", 1.0, 0.3333, 0.2676], ["O", 0.8613, 0.5119, 0.9036], ["O", 0.5585, 0.8897, 0.8402], ["O", 0.5007, 0.0027, 0.6638], ["Zr", 0.3147, 0.5366, 0.8095], ["Lu", 0.4477, 0.7239, 0.8747], ["Zr", 0.9958, 0.8044, 0.9358], ["O", 0.7497, 0.0538, 0.7831], ["O", 0.5341, 0.0716, 0.7239], ["Lu", 0.5083, 0.2076, 0.8093], ["O", 0.2162, 0.869, 0.7208], ["O", 0.4402, 0.7219, 0.7907], ["O", 0.5906, 0.1728, 0.8495], ["Lu", 0.2254, 0.2566, 0.7486], ["Lu", 0.2033, 0.1409, 0.8194], ["O", 0.2937, 0.0038, 0.8316], ["O", 0.2719, 0.6813, 0.8991], ["O", 0.7142, 0.5482, 0.7177], ["Zr", 0.3486, 0.0248, 0.7509], ["O", 0.6451, 0.523, 0.877], ["O", 0.1215, 0.8084, 0.9033], ["O", 0.5488, 0.2787, 0.8983], ["O", 0.2114, 0.3368, 0.9001], ["O", 0.7022, 0.3369, 0.9601], ["O", 0.7376, 0.7774, 0.8346], ["Lu", 0.0131, 0.2825, 0.8753], ["O", 0.3257, 0.6664, 0.6643], ["O", 0.8441, 0.1036, 0.8453], ["Lu", 0.2432, 0.5147, 0.9299], ["Lu", 0.8363, 0.4793, 0.6901], ["Lu", 0.6484, 0.9691, 0.6902], ["O", 0.5113, 0.5372, 0.6669], ["O", 0.0116, 0.0305, 0.6645], ["O", 0.7776, 0.8238, 0.7799], ["Zr", 0.8717, 0.3689, 0.9346], ["O", 0.9972, 0.99, 0.9563], ["O", 0.4761, 0.0322, 0.9581], ["Lu", 0.6504, 0.6345, 0.9301], ["Zr", 0.143, 0.9919, 0.6927], ["Lu", 0.4859, 0.1646, 0.6861], ["O", 0.0375, 0.1122, 0.7811], ["O", 0.2455, 0.6421, 0.8362], ["O", 0.8421, 0.1767, 0.9574], ["Lu", 0.4918, 0.2334, 0.9432], ["Zr", 0.9498, 0.1994, 0.8053], ["Lu", 0.3803, 0.0837, 0.8737], ["O", 0.1302, 0.888, 0.7777], ["O", 0.846, 0.8083, 0.9099], ["O", 0.9737, 0.0987, 0.903], ["O", 0.16, 0.8382, 0.9619], ["O", 0.0479, 0.4392, 0.9061], ["O", 0.6707, 0.8097, 0.718], ["O", 0.0249, 0.9827, 0.8397], ["O", 0.0676, 0.0976, 0.7187], ["Zr", 0.6918, 0.6849, 0.6881], ["Zr", 0.1878, 0.7018, 0.6882], ["O", 0.6736, 0.9035, 0.8945], ["O", 0.2918, 0.1543, 0.9062], ["Lu", 0.7275, 0.1932, 0.7506], ["O", 0.1258, 0.3464, 0.719], ["O", 0.7024, 0.4233, 0.8256], ["O", 0.8449, 0.6218, 0.777], ["O", 0.1553, 0.8427, 0.6636], ["Zr", 0.5934, 0.4731, 0.7552], ["Zr", 0.008, 0.7328, 0.7482], ["O", 0.4241, 0.5435, 0.8475], ["Lu", 0.802, 0.9882, 0.9353], ["Zr", 0.6536, 0.053, 0.871], ["Zr", 0.7253, 0.3844, 0.872], ["Lu", 0.3221, 0.4947, 0.6936], ["O", 0.1657, 0.3369, 0.6634], ["O", 0.7837, 0.2271, 0.8961], ["O", 0.8747, 0.3579, 0.7237], ["O", 0.3176, 0.1397, 0.7189], ["Zr", 0.0747, 0.472, 0.7447], ["Zr", 0.9966, 0.1924, 0.6888], ["O", 0.8201, 0.0957, 0.7199], ["O", 0.4239, 0.4307, 0.7302], ["O", 0.0237, 0.5351, 0.6639], ["O", 0.4589, 0.9607, 0.8922], ["Lu", 0.9152, 0.5064, 0.8082], ["O", 0.9133, 0.3353, 0.782], ["O", 0.6661, 0.8029, 0.9586], ["O", 0.3996, 0.2735, 0.8429], ["O", 0.4578, 0.5857, 0.908], ["O", 0.9273, 0.4179, 0.8505], ["O", 0.4441, 0.9996, 0.7854], ["O", 0.6108, 0.3048, 0.7649], ["O", 0.9489, 0.8332, 0.719], ["Lu", 0.8654, 0.953, 0.7428], ["O", 0.3045, 0.1304, 0.6627], ["O", 0.1269, 0.2982, 0.8317], ["O", 0.0233, 0.4975, 0.961], ["O", 0.1701, 0.3299, 0.9593], ["O", 0.6616, 0.3271, 0.6647], ["Lu", 0.6149, 0.5568, 0.832], ["O", 0.8364, 0.6587, 0.9593], ["Zr", 0.1563, 0.1774, 0.9321], ["Lu", 0.2481, 0.8121, 0.8095], ["Lu", 0.8624, 0.9226, 0.8707], ["O", 0.1916, 0.414, 0.7753], ["O", 0.1018, 0.6268, 0.7754], ["Lu", 0.9349, 0.8192, 0.8092], ["O", 0.8283, 0.6553, 0.6635], ["O", 0.0209, 0.6099, 0.7177], ["O", 0.5184, 0.4538, 0.957], ["O", 0.2535, 0.6138, 0.7202], ["O", 0.3353, 0.695, 0.9591], ["O", 0.025, 0.7047, 0.8316], ["O", 0.8243, 0.1478, 0.6635], ["Lu", 0.4134, 0.3869, 0.8839], ["Lu", 0.0734, 0.6193, 0.8771], ["O", 0.6823, 0.8353, 0.6612], ["Zr", 0.6358, 0.8602, 0.8021], ["Lu", 0.3206, 0.8482, 0.9325], ["O", 0.2919, 0.1613, 0.9628], ["O", 0.328, 0.1753, 0.7788], ["O", 0.499, 0.5003, 0.7911]]}, "definitions": "The barrier for holes is the channel's valence edge less the insulator's, and that for electrons is the insulator's conduction edge less the channel's. By our own rule, the glass's valence edge passes over one filled level for every 20 anions, which in oxides usually puts it 0.2 to 0.7 eV under the highest, and with nitrogen can put it further. Its conduction edge passes over up to as many empty levels that are spread over fewer than ten atoms.", "run_times": ["r²SCAN and HSE06 on the channel's crystal (4 atoms): 11 s on 16 vCPUs (Intel Xeon).", "melt, quench and vibrations of the glass with PET-MAD, 6 runs (100 atoms): 1,894 to 2,668 s each on 4 vCPUs (AMD EPYC).", "r²SCAN relaxation of the glass in the DFT code, 6 runs (100 atoms): 216 to 602 s each on 16 vCPUs (AMD EPYC).", "levels of the glass in the DFT code, once with HSE06 and twice with dielectric-dependent PBE0, 6 runs (100 atoms): 391 to 844 s each on 16 vCPUs (AMD EPYC, Intel Xeon).", "melt and quench of the insulator on the channel with PET-MAD, 10 runs (285 atoms): 1,438 to 1,776 s each on 16 vCPUs (AMD EPYC).", "r²SCAN relaxation of the stack in the DFT code, 10 runs (375 atoms): 479 to 1,778 s each on 16 vCPUs (AMD EPYC, Intel Xeon)."]}